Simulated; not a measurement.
{"formula": "MoIrP", "space_group": "Pnma", "property": "Bader charges", "method": {"name": "r²SCAN, with Bader's analysis of the density", "program": "our DFT code", "known_error": "In our tests on over 100 crystals, our DFT code's and VASP's mean charges of an element differed by 0.01 e in the median, and by about 0.3 e at most, in perchlorates, where our DFT code's match a calculation with all the electrons."}, "notes": ["A Bader charge is not an oxidation state: in a salt it's usually smaller, and in an alloy it also counts how the atoms share the space.", "Our own script averages the atoms' charges, and gives any maximum of the density on a bond between two like atoms of a non-metal or metalloid to those atoms.", "Electrons between the atoms, as in an electride, count as an atom's unless the density has a maximum there.", "The values leave out spin–orbit coupling."], "caution": "The crystal's structure or ground state is in some doubt; see the notes after the results.", "structure": {"cell": {"a": 6.009, "b": 3.973, "c": 6.96}, "sites": [["Mo", "4c", 0.0356, 0.25, 0.1587], ["Ir", "4c", 0.1352, 0.25, 0.5755], ["P", "4c", 0.2502, 0.25, 0.8853]], "relaxed_in": "r²SCAN", "starting_structure": "a calculated one from the Alexandria database"}, "values": {"mean_charges_e": {"Mo": 0.89, "Ir": -0.62, "P": -0.27}, "mean_basin_volumes_Å3": {"Mo": 13.3, "Ir": 16.2, "P": 12.0}}, "ground_state": {"method": "r²SCAN", "program": "our DFT code", "energy_above_hull_meV_per_atom": 47, "magnetic_order": "none"}, "notes_on_the_results": {"notes": ["The remaining notes are on the crystal's structure and ground state.", "The ground state's bands, in r²SCAN, touch or overlap only slightly, and that functional can close a real gap."]}, "run_times": {"this_property": ["Our DFT code, r²SCAN single point with Bader charges (12 atoms, 540 k-points): 44 s on 4 vCPUs (AMD EPYC)."]}}